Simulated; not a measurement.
{"formula": "MgSiO3", "space_group": "R-3", "property": "relaxed structure and ground state", "method": {"name": "vdW-DF2", "program": "VASP 6.6.1", "in_general": "The crystal is relaxed with density functional theory in VASP, a plane-wave PAW code, using vdW-DF2, a nonlocal van der Waals functional, with spin. DFT starts from a learned potential's guess (PET-MAD or PET-OMat) where that lies near the starting structure, and from the starting structure too where the guess goes far. A few collinear magnetic orders are tried wherever a moment survives, and the relaxation keeps the starting symmetry unless such an order lowers it. All this is at 0 K, for perfectly ordered crystals, without zero-point energy, spin–orbit coupling or a Hubbard U. VASP gives the energies, forces and stresses, and our own optimiser moves the atoms and the cell, with the stress corrected for the finite cutoff."}, "values": {"volume_Å3_per_atom": 9.32, "density_g_per_cm3": 3.58, "formation_energy_eV_per_atom": -2.865, "band_gap_eV": 5.57, "least_direct_gap_eV": 5.68, "magnetic_order": "none"}, "structure": {"cell": {"a": 4.834, "c": 13.814}, "sites": [["Mg", "6c", 0, 0, 0.1395], ["Si", "6c", 0, 0, 0.3437], ["O", "18f", 0.0114, 0.3801, 0.9263]], "relaxed_in": "vdW-DF2", "starting_structure": "a calculated one from the Materials Project", "before_relaxation": {"space_group": "R-3", "cell": {"a": 4.787, "c": 13.729}, "sites": [["Mg", "6c", 0, 0, 0.1396], ["Si", "6c", 0, 0, 0.3421], ["O", "18f", 0.0114, 0.3815, 0.9265]]}}, "notes_on_the_results": {"notes": ["Relaxed MgSiO₃: space group R-3, 10 atoms in the primitive cell, 9.32 Å³ per atom, 3.58 g/cm³", "Neighbours: Mg has 6 O (3 at 2.03 and 3 at 2.22 Å) [MgO₆ octahedron, angles 70 to 101°]. Si has 6 O (3 at 1.79 and 3 at 1.88 Å) [SiO₆ octahedron, angles 80 to 98°]. O has 2 Si at 1.79 and 1.88 Å and 2 Mg at 2.03 and 2.22 Å. The shortest Si–Si distance is 2.81 Å, Mg–Si 2.82 Å and Mg–Mg 2.89 Å.", "Formation energy: −2.865 eV per atom, from hcp Mg (space group P6_3/mmc), Si (space group Fd-3m) and O₂ molecules.", "Magnetism: no moments survive from a start with parallel spins.", "Band gap (vdW-DF2): 5.57 eV, indirect, from a point near k = (0.12, 0.16, 0.06) to Γ. The least direct gap is 5.68 eV, at Γ. Here k is in the reciprocal axes of the conventional cell."]}, "run_times": {"this_calculation": ["VASP, vdW-DF2 single point, 2 runs (10 atoms): 37 s (4×4×4 k-mesh, spin-polarised, light settings) and 39 s (6×6×6 k-mesh) on 16 vCPUs (Intel Xeon).", "The learned potential PET-OMat, finite-difference Hessian to precondition DFT's relaxation (10 atoms): 11 s on 4 vCPUs (Intel Xeon).", "VASP, vdW-DF2 relaxation (10 atoms, 4×4×4 k-mesh, 4 steps): 70 s on 16 vCPUs (Intel Xeon).", "VASP, vdW-DF2 single point with band energies (10 atoms, 100 k-points, bands at 180 k-points): 63 s on 16 vCPUs (AMD EPYC).", "Together these used 56 vCPU-minutes."]}}